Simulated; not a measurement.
{"formula": "K2MnSe2", "space_group": "Ibam", "property": "relaxed structure and formation energy", "method": {"name": "r²SCAN+rVV10", "program": "dft", "known_error": "On compounds with a large volume per atom in our tests, it missed measured formation enthalpies by 0.06 eV per atom and volumes by 1.7% on average. Its competing phases and elements may have used any of our builds. Put on one zero, their energies agreed within 0.13 meV per atom in nine of ten, but about one magnetic run in fifty ended in another state."}, "notes": ["A learned potential took the relaxation's first steps, and DFT finished it. No distortion of lower symmetry was looked for, except any that an order of spins or orbitals brings, so the crystal may be unstable against one.", "The hull is built from a list of measured and predicted phases of these elements, in the same method. Most of those were relaxed by a learned potential and then loosely by DFT, which in a few left the potential's cell as it was.", "In our tests the cohesive energies of 22 transition metals missed by 0.4 eV per atom on average, and a compound carries its elements' errors in proportion.", "The formation energy is relative to bcc K, antiferromagnetic δ-Mn (lower in r²SCAN+rVV10 than its usual form) and trigonal Se.", "Our list of phases has no other structure of this formula, so none was compared.", "Without a U, the gap in r²SCAN+rVV10 of a compound with moments on an open d shell can be several times too narrow.", "r²SCAN+rVV10 can choose the wrong magnetic order, or give one to a crystal that really has none."], "structure": {"cell": {"a": 7.065, "b": 13.13, "c": 6.327}, "sites": [["K", "8j", 0.1634, 0.3543, 0], ["Mn", "4a", 0, 0, 0.25], ["Se", "8j", 0.1981, 0.1061, 0]], "relaxed_in": "r²SCAN+rVV10", "before_relaxation": {"source": "a measured one from the Crystallography Open Database", "space_group": "Ibam", "cell": {"a": 7.166, "b": 13.193, "c": 6.44}, "sites": [["K", "8j", 0.1607, 0.3536, 0], ["Mn", "4a", 0, 0, 0.25], ["Se", "8j", 0.1983, 0.1059, 0]]}}, "values": {"formation_energy_eV_per_atom": -1.286, "energy_above_hull_meV_per_atom": 0, "cohesive_energy_eV_per_atom": 3.43, "band_gap_eV": 2.62, "gap_is_direct": false, "least_direct_gap_eV": 2.73, "density_g_per_cm3": 3.29, "volume_Å3_per_atom": 29.34, "magnetic_order": "antiferromagnetic", "kind_of_order_is_decided_in_this_method": true, "net_moment_μB_per_formula_unit": 0.0, "dimensions_of_bonding": 3, "is_polar": false, "nearest_neighbours_Å": {"Mn–Se": 2.53, "K–Se": 3.27}, "neighbours": {"K": "6 Se at 3.27 to 3.81 Å and 2 Mn at 3.44 Å [KSe₆ octahedron, uneven bonds, angles 66 to 105°]", "Mn": "4 Se at 2.53 Å [MnSe₄ tetrahedron, angles 103 to 113°]", "Se": "2 Mn at 2.53 Å (77° apart) and 6 K at 3.27 to 3.81 Å"}, "shortest_distances_of_other_pairs_Å": {"Mn–Mn": 3.16, "K–K": 3.92}, "lowest_mixture_of_other_formulas": [{"formula": "K6MnSe4", "space_group": "P6_3mc", "share_of_atoms": 0.55, "formation_energy_eV_per_atom": -1.307, "structure_is_from": "the Materials Project"}, {"formula": "K2Mn3Se4", "space_group": "Ibam", "share_of_atoms": 0.45, "formation_energy_eV_per_atom": -1.179, "structure_is_by_analogy": true}], "energy_above_that_mixture_meV_per_atom": -37}, "measured": ["Measured at an unlisted temperature: a = 7.166 Å, b = 13.193 Å and c = 6.440 Å (Bronger et al., Zeitschrift für anorganische und allgemeine Chemie 574, 99, 1989; COD 1539894). The relaxed volume is 3.6% smaller. In the measured cell, the relaxed fractional coordinates put every atom within 0.03 Å of its measured place.", "The measured magnetic order is antiferromagnetic, in an incommensurate cycloid, at 10 K, by neutron diffraction, on a powder (Bhutani et al., arXiv:1905.03318, 2019).", "The measured Néel temperature is 18 ± 2 K, by neutron diffraction, on a powder (Bhutani et al., arXiv:1905.03318, 2019).", "A real order can be non-collinear, or repeat over a longer distance than any of the few arrangements that are calculated.", "Measured: volume 30.44 Å³/atom (diffraction)."], "notes_on_the_results": {"notes": ["Through its 4 Se, Mn shares edges with 2 Mn. That count leaves out K.", "The relaxed crystal is itself among the listed phases, one from the Materials Project, and the Materials Project or the COD lists a sample in its space group.", "The band gap is indirect, from a point near k = (0, 0, 0.4) to Γ. The least direct gap lies at Γ. Here k is in the reciprocal axes of the conventional cell."]}, "run_times": {"relaxation_and_ground_state": ["r²SCAN+rVV10 single point, 7 runs (spin-polarised): from 7 s (10 atoms, 32 k-points, light settings) to 13 s (10 atoms, 48 k-points, light settings) on 4 vCPUs (AMD EPYC), summing to 70 s.", "r²SCAN+rVV10 single point, 6 runs (spin-polarised): from 7 s (20 atoms, 16 k-points, light settings) to 16 s (10 atoms, 128 k-points) on 16 vCPUs (AMD EPYC), summing to 52 s.", "r²SCAN+rVV10 relaxation, 2 runs (10 atoms, 32 k-points, spin-polarised, 5 steps): 7 to 10 s each on 16 vCPUs (AMD EPYC).", "r²SCAN+rVV10 single point with band energies, 2 runs (10 atoms, 128 k-points, spin-polarised): 14 s (bands at 11 k-points) and 25 s (bands at 60 k-points) on 16 vCPUs (AMD EPYC).", "Together these used 33 vCPU-minutes."]}}